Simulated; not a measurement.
{"formula": "Zr3TiPd2", "space_group": "P4mm", "property": "Bader charges", "method": {"name": "r²SCAN, with Bader's analysis of the density", "program": "our DFT code", "known_error": "In our tests on over 100 crystals, our DFT code's and VASP's mean charges of an element differed by 0.01 e in the median, and by about 0.3 e at most, in perchlorates, where our DFT code's match a calculation with all the electrons."}, "notes": ["Sites are numbered by element in the order of the structure's list, and are given only where an element's atoms differ by 0.05 e or more.", "A Bader charge is not an oxidation state: in a salt it's usually smaller, and in an alloy it also counts how the atoms share the space.", "Our own script averages the atoms' charges, and gives any maximum of the density on a bond between two like atoms of a non-metal or metalloid to those atoms.", "Electrons between the atoms, as in an electride, count as an atom's unless the density has a maximum there."], "structure": {"cell": {"a": 3.266, "c": 10.696}, "sites": [["Zr", "1a", 0, 0, 0], ["Zr", "1a", 0, 0, 0.3261], ["Zr", "1b", 0.5, 0.5, 0.5212], ["Ti", "1b", 0.5, 0.5, 0.8262], ["Pd", "1a", 0, 0, 0.6872], ["Pd", "1b", 0.5, 0.5, 0.1626]], "relaxed_in": "r²SCAN", "starting_structure": "a calculated one from the Open Quantum Materials Database"}, "values": {"mean_charges_e": {"Zr": 0.81, "Ti": 0.88, "Pd": -1.52}, "charges_of_unlike_sites_e": {"Zr1": 0.67, "Zr2": 0.89, "Zr3": 0.87, "Pd1": -1.56, "Pd2": -1.48}, "mean_basin_volumes_Å3": {"Zr": 17.8, "Ti": 13.2, "Pd": 23.0}, "electrons_outside_the_atoms_per_formula_unit": 0.27}, "ground_state": {"method": "r²SCAN", "program": "our DFT code", "energy_above_hull_meV_per_atom": 19, "magnetic_order": "none"}, "notes_on_the_results": {"notes": ["The density has maxima away from the nuclei, whose 0.27 electrons per formula unit belong to no atom."]}, "run_times": {"this_property": ["Our DFT code, r²SCAN single point with Bader charges (6 atoms, 726 k-points): 30 s on 4 vCPUs (AMD EPYC)."]}}